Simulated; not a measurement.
{"formula": "ZnSnO3", "space_group": "R-3", "property": "point defect", "of": {"defect": "Sn vacancy"}, "method": {"name": "HSE06 supercell at one k-point, with the atoms held where r²SCAN left them after a search in PBEsol, and corrected for its size", "program": "VASP 6.6.1, with our DFT code for the band gap and the permittivities, and pydefect 0.10.1 for the correction", "known_error": "This sort of defect wasn't checked systematically, but donors' levels deeper than 0.1 eV were 0.3 eV from measured ones on average, and anion vacancies' 0.5 eV; it binds localised holes less deeply than our study in r²SCAN, by up to 2 eV in the widest gaps."}, "notes": ["Charges from +4 to −4 were calculated, in a supercell of 80 atoms whose images lie 10.6 Å apart. There, at one mean-value k-point, away from Γ, VASP relaxed 49 defect structures with PBEsol, and then, with r²SCAN, the best at each charge that the defect held. A relaxation stops, often at its first step in the second functional, once it is predicted to gain under 4 meV more in the first or 8 meV in the second, and that gain is counted. One that runs out of steps may have up to 50 meV left. The size correction (after Kumagai and Oba) uses a static permittivity of 11.8 to 17.7 by axis.", "At a charge of −2 or above, the vacancy's holes can bond the anions around it in many ways. So further starting structures brought those anions together, or moved one towards the empty site. The most promising new structures, if any, were also relaxed in r²SCAN, and count where it finds them clearly lower. A still lower one isn't ruled out.", "Only the nearest neighbours are listed, so longer bonds may be left out.", "The remaining notes are on the crystal's structure and ground state.", "A real form can lie above another if it is made at high pressure or temperature. DFT can also misrank two forms, as r²SCAN puts rutile above anatase, and hcp Co above bcc.", "The gap of an oxide of Zn, Cd, In or tetravalent Sn in r²SCAN is often half the real one."], "caution": "Some of these results are doubtful; see the notes after them.", "structure": {"cell": {"a": 5.3, "c": 14.058}, "sites": [["Zn", "6c", 0, 0, 0.1351], ["Sn", "6c", 0, 0, 0.3503], ["O", "18f", 0.0074, 0.3061, 0.2519]], "relaxed_in": "r²SCAN", "starting_structure": "a calculated one from the Materials Project"}, "values": {"host_band_gap_eV": 3.35, "stable_charges": null, "transition_levels": [{"charges": "+3/+1", "above_valence_band_eV": null, "below_conduction_band_eV": null}, {"charges": "+1/0", "above_valence_band_eV": 1.73, "below_conduction_band_eV": 1.62}, {"charges": "0/-2", "above_valence_band_eV": 2.17, "below_conduction_band_eV": 1.18}, {"charges": "-2/-4", "above_valence_band_eV": null, "below_conduction_band_eV": null}]}, "ground_state": {"method": "r²SCAN", "program": "our DFT code", "energy_above_hull_meV_per_atom": 55, "magnetic_order": "none"}, "notes_on_the_results": {"notes": ["VASP then ran HSE06 on nine of the defect's structures and on the perfect cell, with the atoms held. Those are the states that were stable in r²SCAN or might become so, and the hybrid hasn't tested any other charge. The valence-band top is the perfect cell's highest level, moved by r²SCAN's step from its k-point to the true top, and the gap of 3.4 eV is HSE06's by our DFT code. These values leave out spin–orbit coupling, which hardly changes the ground state's gap.", "At a charge of +2 its lowest structure was run only without spin, between two states that have spin. So a lower state there may have been missed, and the level that skips it isn't settled.", "A hybrid can put a charge's structures and spins in another order than r²SCAN does, and tends to favour bonds between anions. So any other one that r²SCAN had relaxed was to be repeated too, if by r²SCAN's differences of energy it would come within 0.2 eV of being stable in HSE06, within 0.5 eV at a charge that HSE06 hadn't yet run, or within 0.8 eV where it has more such bonds than r²SCAN's choice. That added one run, at a charge of 0. For the charge of 0, a state with one more such bond and no unpaired electron lies 0.13 eV below the first one that HSE06 ran, and takes its place. r²SCAN had put it 0.06 eV above its own choice.", "As the Fermi level rises through the gap, the defect's charge seems to go from +3 to +1, then 0, then −2, then −4. (+3/+1) isn't settled, and came out 0.61 eV above the valence-band top and 2.74 eV below the conduction-band bottom. It takes more than one electron at once (negative U), and there the charge +2 lies 0.55 eV higher. (+1/0) lies 1.73 eV above the valence-band top and 1.62 eV below the conduction-band bottom. (0/−2) lies 2.17 eV above the valence-band top and 1.18 eV below the conduction-band bottom. It takes more than one electron at once (negative U), and there the charge −1 lies 0.20 eV higher.", "At a charge of −4, its 6 nearest O (at first 2.04 to 2.12 Å away) move about 0.2 Å outwards. At a charge of −2, its 6 nearest O (at first 2.04 to 2.12 Å away) move by up to 0.3 Å outwards and 0.3 Å inwards, and two O have formed a bond of 1.50 Å. At a charge of 0, one O atom nearby moves 2.0 Å, into the empty site, and then has 2 O at 1.48 Å. At a charge of +1, with one unpaired electron and 74% of the atoms' spin on two O, one O atom nearby moves 2.0 Å, into the empty site, and then has 2 O at 1.36 to 1.41 Å. At a charge of +3, with one unpaired electron and 61% of the atoms' spin on two O, one O atom nearby moves 2.1 Å, into the empty site, and then has 2 O at 1.40 to 1.46 Å, while one other O atom moves 1.3 Å, and 4 atoms have between them formed 3 O–O bonds of 1.40 to 1.51 Å.", "At a charge of +1, HSE06 leaves a force of 1.9 eV/Å, net of any in the perfect cell, on an atom, so that state might gain up to some tenths of an eV by relaxing. With self-interaction taken out, the study in r²SCAN traps a hole 2.76 eV from the valence-band top, at a charge of −3. Methods can differ by half an eV or more on such a carrier, even on one structure.", "The study in r²SCAN has these doubts, which the hybrid hasn't tested. With the Fermi level at the conduction-band bottom, Zn on Sn's site and a distant vacancy of Zn together may cost less, so there this vacancy may turn into such a pair.", "HSE06 often makes so wide a gap too narrow, by a few tenths of an eV or, in the widest, by over 2 eV, so levels may lie further from one edge or both than is given, and one just inside the true gap may be missed.", "Separate calculations, on this crystal or similar ones, suggest that, at a charge of −3 or −4, the vacancy may have a lower structure than this search found, in which an atom of another element has left its own site for the empty one. So the values that this is estimated to change most aren't given, and others may be off by some tenths of an eV. The other values and notes are for the structures that were found, which may persist behind a barrier that wasn't calculated.", "The remaining notes are on the crystal's structure and ground state.", "Another structure of this formula, one from the Materials Project in space group R3c, lies 23 meV per atom below the crystal."]}, "run_times": {"this_property": ["Our DFT code, r²SCAN single point (10 atoms, 98 k-points): 5 s on 4 vCPUs (AMD EPYC).", "Our DFT code, HSE06 single point with band energies (10 atoms, 98 k-points, bands at 1 k-point): 27 s on 16 vCPUs (AMD EPYC).", "Our DFT code, r²SCAN single point with band energies (10 atoms, 196 k-points, bands at 4 k-points): 8 s on 4 vCPUs (AMD EPYC).", "Our DFT code, r²SCAN DFPT Γ-point phonons, permittivity and Born charges with their ground state (10 atoms, 5×5×5 k-mesh, further k-points of its own for the field's response): 19 s on 16 vCPUs (AMD EPYC).", "pydefect, finite-size charge corrections, 64 runs: 2 to 6 s each on 4 vCPUs, summing to 2.6 min.", "Its runs, timed or not, include those on the perfect crystal, and the semilocal search for the defect's structures."]}}